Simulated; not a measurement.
{"formula": "Na2Ca3NpO6", "space_group": "C2/m", "property": "relaxed structure and formation energy", "method": {"name": "r²SCAN", "program": "dft", "known_error": "On compounds of Pa to Cm in our tests, with or without rVV10, it missed over 50 measured formation enthalpies by 0.07 to 0.08 eV per atom and 147 volumes by 2.2% on average."}, "notes": ["A learned potential took the relaxation's first steps, and DFT finished it. No distortion of lower symmetry was looked for, except any that an order of spins or orbitals brings, so the crystal may be unstable against one.", "The values with spin–orbit coupling rest on a further run, with no atom moved and the spins started along c. All the others leave it out. With Pa to Cm we haven't tested the coupling's effect on the formation energy against measurement, and it can differ much between functionals and between programs.", "The hull is built from a list of measured and predicted phases of these elements, in the same method. Most of those were relaxed by a learned potential and then loosely by DFT, which in a few left the potential's cell as it was.", "In our tests the cohesive energies of Th to Cm missed by up to 1 eV per atom.", "A label such as Ca1 counts that element's sites, in the structure's order.", "The formation energy is relative to bcc Na, fcc Ca, α-Np and O₂ molecules.", "Our list of phases has no other structure of this formula, so none was compared.", "A partly filled 5f shell has several states in r²SCAN, and a calculation can end in one that is up to 0.1 eV per atom above the lowest, with another gap and another ranking of the magnetic orders.", "The moments on neptunium are the spins alone, without the orbital moment, which opposes the spin and is usually as large or larger. The real moments on neptunium, and their order, may be quite different, or they may vanish.", "Neptunium has no stable isotope, so this crystal is radioactive.", "Its gap is called direct or indirect in the zone of the magnetic cell, which is twice as large as the crystal's primitive cell and folds its bands. r²SCAN puts the filled 5f levels of neptunium too high and the empty ones too low, so the real gap may be much wider than r²SCAN's, as it was by 1.5 to 2 eV in our tests of three dioxides.", "With spin–orbit coupling a gap in r²SCAN is usually too narrow, so it needn't be nearer the real one than the gap without.", "r²SCAN can choose the wrong magnetic order, or give one to a crystal that really has none."], "values": {"formation_energy_eV_per_atom": -2.944, "energy_above_hull_meV_per_atom": 0, "cohesive_energy_eV_per_atom": 5.43, "band_gap_eV": 1.74, "gap_is_direct": false, "least_direct_gap_eV": 1.79, "density_g_per_cm3": 5.03, "volume_Å3_per_atom": 13.73, "magnetic_order": "antiferromagnetic", "net_moment_μB_per_formula_unit": 0.0, "formation_energy_with_spin_orbit_eV_per_atom": -2.944, "band_gap_with_spin_orbit_eV": 1.64, "dimensions_of_bonding": 3, "is_polar": false, "nearest_neighbours_Å": {"Np–O": 2.25, "Ca–O": 2.32, "Na–O": 2.46}, "neighbours": {"Na": "6 O (2 at 2.46, 2 at 2.47 and 2 at 2.48 Å) [NaO₆ octahedron, angles 84 to 94°]", "Ca1": "6 O (4 at 2.32 and 2 at 2.54 Å) [CaO₆ octahedron, angles 85 to 95°]", "Ca2": "6 O (2 at 2.33, 2 at 2.38 and 2 at 2.45 Å) [CaO₆ octahedron, angles 83 to 95°]", "Np": "6 O (2 at 2.25 and 4 at 2.30 Å) [NpO₆ octahedron, angles 86 to 94°]", "O1": "1 Np at 2.25 Å, 3 Ca (2 at 2.38 and 1 at 2.54 Å) and 2 Na at 2.46 Å", "O2": "1 Np at 2.30 Å, 3 Ca (1 at 2.32, 1 at 2.33 and 1 at 2.45 Å) and 2 Na at 2.47 and 2.48 Å"}, "shortest_distances_of_other_pairs_Å": {"Ca–Ca": 3.31, "Na–Ca": 3.35, "Na–Na": 3.36, "Na–Np": 3.39, "Ca–Np": 3.39}, "lowest_mixture_of_other_formulas": [{"formula": "CaO", "space_group": "Fm-3m", "share_of_atoms": 0.5, "formation_energy_eV_per_atom": -3.219, "structure_is_from": "the Materials Project"}, {"formula": "Na2NpO3", "space_group": "C2/m", "share_of_atoms": 0.5, "formation_energy_eV_per_atom": -2.644, "structure_is_from": "Alexandria"}]}, "structure": {"cell": {"a": 5.88, "b": 10.149, "c": 5.854, "beta": 109.45}, "sites": [["Na", "4g", 0, 0.1655, 0], ["Ca", "2c", 0, 0, 0.5], ["Ca", "4h", 0, 0.3266, 0.5], ["Np", "2b", 0, 0.5, 0], ["O", "4i", 0.2788, 0, 0.2484], ["O", "8j", 0.2398, 0.3455, 0.2555]], "relaxed_in": "r²SCAN", "before_relaxation": {"source": "a calculated one from the Alexandria database", "space_group": "C2/m", "cell": {"a": 5.942, "b": 10.255, "c": 5.884, "beta": 109.63}, "sites": [["Na", "4g", 0, 0.1661, 0], ["Ca", "2c", 0, 0, 0.5], ["Ca", "4h", 0, 0.3269, 0.5], ["Np", "2b", 0, 0.5, 0], ["O", "4i", 0.2828, 0, 0.2439], ["O", "8j", 0.239, 0.3466, 0.256]]}}, "notes_on_the_results": {"notes": ["Through its 6 O, Na shares edges with 3 Na, 6 Ca and 3 Np, and corners with 6 Ca. Through its 6 O, each Ca shares edges with 4 Na, 6 Ca and 2 Np, and corners with 4 Na and 2 Np. Through its 6 O, Np shares edges with 6 Na and 6 Ca, and corners with 6 Ca."]}, "run_times": {"relaxation_and_ground_state": ["The learned potential PET-OMat, first guess at the structure, which DFT may not use (12 atoms): 7 s on 4 vCPUs (AMD EPYC).", "r²SCAN single point, 9 runs: from 10 s (12 atoms, 36 k-points, light settings) to 4.8 min (24 atoms, 18 k-points, spin-polarised, light settings) on 4 vCPUs (Intel Xeon), summing to 10 min.", "r²SCAN single point, 3 runs (spin-polarised): from 51 s (12 atoms, 294 k-points) to 11 min (24 atoms, 140 k-points) on 16 vCPUs (Intel Xeon), summing to 14 min.", "r²SCAN relaxation (12 atoms, 4×4×4 k-mesh, spin-polarised, 7 steps): 62 s on 16 vCPUs (Intel Xeon).", "r²SCAN single point with band energies, 3 runs (24 atoms, spin-polarised): from 2.8 min (18 k-points, bands at 14 k-points) to 16 min (140 k-points, bands at 77 k-points) on 16 vCPUs (Intel Xeon), summing to 33 min.", "r²SCAN+SOC single point with band energies, 2 runs (24 atoms, 18 k-points): 8.2 min (bands at 14 k-points) and 59 min (with a search for the band edges over many further k-points) on 16 vCPUs (Intel Xeon).", "Together these used 31 vCPU-hours."]}}